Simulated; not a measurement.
{"formula": "CsRb2CdH5", "space_group": "I4/mcm", "property": "point defect", "of": {"defect": "interstitial Cd"}, "method": {"name": "DD-RSH-CAM supercell at one k-point, with the atoms held where r²SCAN left them after a search in PBEsol, and corrected for its size", "program": "VASP 6.6.1, with our DFT code for the band gap and the permittivities, and pydefect 0.10.1 for the correction"}, "notes": ["Charges from +2 to −2 were calculated, in a supercell of 72 atoms whose images lie 11.4 Å apart. There, at one mean-value k-point, away from Γ, VASP relaxed 13 defect structures with PBEsol, and then, with r²SCAN, the best at each charge that the defect held. A relaxation stops, often at its first step in the second functional, once it is predicted to gain under 4 meV more in the first or 8 meV in the second, and that gain is counted. One that runs out of steps may have up to 50 meV left. The size correction (after Kumagai and Oba) uses a static permittivity of 7.4 to 8.1 by axis.", "Each charge's spin was chosen at a k-point that splits degenerate levels, and in PBEsol unless another came close there, so a higher one may be the true one. Only its likeliest places were calculated, so a lower one may have been missed. Only the nearest neighbours are listed, so longer bonds may be left out.", "The remaining notes are on the crystal's structure and ground state.", "The gap in r²SCAN is typically 20 to 30% too narrow, by our tests."], "caution": "Some of these results are doubtful; see the notes after them.", "structure": {"cell": {"a": 8.079, "c": 12.334}, "sites": [["Cs", "4a", 0, 0, 0.25], ["Rb", "8h", 0.1804, 0.6804, 0], ["Cd", "4b", 0, 0.5, 0.25], ["H", "4c", 0, 0, 0], ["H", "16l", 0.1269, 0.6269, 0.3413]], "relaxed_in": "r²SCAN", "starting_structure": "a calculated one from the Alexandria database"}, "values": {"host_band_gap_eV": 5.27, "stable_charges": [2, 0, -1, -2], "transition_levels": [{"charges": "+2/0", "above_valence_band_eV": 3.0, "below_conduction_band_eV": 2.28}, {"charges": "0/-1", "above_valence_band_eV": 4.12, "below_conduction_band_eV": 1.15}, {"charges": "-1/-2", "above_valence_band_eV": 4.29, "below_conduction_band_eV": 0.99}]}, "ground_state": {"method": "r²SCAN", "program": "our DFT code", "energy_above_hull_meV_per_atom": 0, "magnetic_order": "none"}, "notes_on_the_results": {"notes": ["VASP then ran DD-RSH-CAM on five of the defect's structures and on the perfect cell, with the atoms held. Those are the states that were stable in r²SCAN or might become so, and the hybrid hasn't tested any other charge. The valence-band top is the perfect cell's highest level, moved by r²SCAN's step from its k-point to the true top, and the gap of 5.3 eV is DD-RSH-CAM's by our DFT code. DD-RSH-CAM's share of exact exchange falls from 100% at short range to 34% at long range, which is the inverse of the crystal's electronic permittivity, and is half way between at 0.4 Å.", "As the Fermi level rises through the gap, the defect's charge goes from +2 to 0, then −1, then −2. (+2/0) lies 3.00 eV above the valence-band top and 2.28 eV below the conduction-band bottom. It takes more than one electron at once (negative U), and there the charge +1 lies 0.55 eV higher. (0/−1) lies 4.12 eV above the valence-band top and 1.15 eV below the conduction-band bottom. (−1/−2) lies 4.29 eV above the valence-band top and 0.99 eV below the conduction-band bottom.", "Counting from the valence-band top, the study from r²SCAN's energies, in HSE06's gap of 3.8 eV, has (+2/0) at 1.84 eV; (0/−2) at 3.21 eV. That puts (+2/0) 1.95 eV and (0/−2) 0.58 eV below HSE06's conduction-band bottom.", "At a charge of +2, it has 4 H at 1.78 to 1.97 Å, and one H atom has moved 1.7 Å towards it. At a charge of 0, it has 3 H at 2.43 to 2.92 Å and 1 Cd at 2.88 Å, and 2 H atoms have moved 2.1 to 2.5 Å away from it. At a charge of −1, with one unpaired electron and 52% of the atoms' spin on one Cd and one Rb, it has 2 H at 1.83 to 2.05 Å, and one H atom has moved 2.1 Å off its site. At a charge of −2, it has 2 H at 1.88 Å, and 2 H atoms have moved 2.0 to 2.1 Å off their sites.", "The charge −1 is stable by only 0.08 eV, which is within this method's error, so it may not be stable at all."], "on_the_method": {"known_error": "This sort of defect wasn't checked systematically, but donors' levels deeper than 0.1 eV were 0.4 eV from measured ones on average, and anion vacancies' 0.2 eV."}}, "run_times": {"this_property": ["Our DFT code, r²SCAN DFPT permittivity and Born charges with their ground state (18 atoms, 3×3×3 k-mesh, further k-points of its own for the field's response): 22 s on 16 vCPUs (Intel Xeon).", "Our DFT code, RPA@r²SCAN dielectric matrix at one q-point with its ground state (18 atoms, 1 k-point, 1,679 empty bands, 150 eV screening cutoff): 40 s on 16 vCPUs (Intel Xeon).", "Our DFT code, DD-RSH-CAM single point (18 atoms, 16 k-points): 24 s on 16 vCPUs (Intel Xeon).", "Our DFT code, DD-RSH-CAM's screened stand-in single point with band energies (18 atoms, 16 k-points, bands at 1 k-point): 39 s on 16 vCPUs (Intel Xeon).", "Our DFT code, r²SCAN single point (18 atoms, 3×3×3 k-mesh): 7 s on 4 vCPUs (Intel Xeon).", "Our DFT code, HSE06 single point with band energies (18 atoms, 16 k-points, bands at 1 k-point): 44 s on 16 vCPUs (Intel Xeon).", "Our DFT code, r²SCAN single point with band energies (18 atoms, 75 k-points, bands at 4 k-points): 11 s on 4 vCPUs (Intel Xeon).", "Our DFT code, r²SCAN DFPT Γ-point phonons, permittivity and Born charges with their ground state (18 atoms, 3×3×3 k-mesh, further k-points of its own for the field's response): 42 s on 16 vCPUs (Intel Xeon).", "pydefect, finite-size charge corrections, 19 runs: 1 to 3 s each on 4 vCPUs, summing to 37 s.", "Its runs, timed or not, include those on the perfect crystal, and the semilocal search for the defect's structures."]}}